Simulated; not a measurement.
{"formula": "Li6US6", "space_group": "R-3m", "property": "band gap", "method": {"name": "HSE06, without phonons or spin–orbit coupling, but for the values that name the coupling", "program": "dft", "known_error": "In our three tests on gaps that end in an empty f level, HSE06 without spin–orbit coupling lay 0 to 1.1 eV above the measured optical gap."}, "notes": ["The change that spin–orbit coupling makes to the gap is from HSE06 made self-consistent with it.", "Coordinates of k are in the reciprocal axes of the conventional cell."], "structure": {"cell": {"a": 10.267, "c": 9.29}, "sites": [["Li", "18f", 0.3431, 0, 0], ["U", "3a", 0, 0, 0], ["S", "18h", 0.12, 0.88, 0.153]], "relaxed_in": "r²SCAN", "starting_structure": "a calculated one, made by putting other elements into a structure from the Materials Project or the Crystallography Open Database and relaxing it with the learned potential PET-OMat"}, "values": {"band_gap_eV": 2.11, "gap_type": "indirect", "valence_top_at": "Γ", "conduction_bottom_at": "zone-boundary point k = (0, 1, 0.5)", "least_direct_gap_eV": 2.15, "least_direct_gap_at": "Γ", "band_gap_with_spin_orbit_eV": 1.87, "gap_type_with_spin_orbit": "direct, or nearly so", "least_direct_gap_with_spin_orbit_eV": 1.87}, "ground_state": {"method": "r²SCAN", "program": "dft", "energy_above_hull_meV_per_atom": 51, "band_gap_eV": 0.93, "band_gap_with_spin_orbit_eV": 0.77, "magnetic_order": "none"}, "run_times": {"this_property": ["HSE06 single point (13 atoms, 4×4×4 k-mesh): 39 s on 16 vCPUs (AMD EPYC).", "HSE06 single point with band energies (13 atoms, 3×3×3 k-mesh, bands at 1 k-point): 42 s on 16 vCPUs (AMD EPYC).", "HSE06+SOC single point with band energies (13 atoms, 3×3×3 k-mesh, bands at 1 k-point): 2.3 min on 16 vCPUs (AMD EPYC).", "Together these used 59 vCPU-minutes."]}}